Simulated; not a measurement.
{"formula": "WO2Cl2", "space_group": "Pmc2_1", "property": "point defect", "of": {"defect": "F on O's site", "site": ["O", "2a", 0, 0.4925, 0.483]}, "method": {"name": "HSE06 supercell at one k-point, with the atoms held where r²SCAN+rVV10 left them after a search in PBEsol, and corrected for its size", "program": "VASP 6.6.1, with our DFT code for the band gap and the permittivities, and pydefect 0.10.1 for the correction"}, "notes": ["Charges from +1 to −3 were calculated, in a supercell of 50 atoms whose images lie 10.9 Å apart. There, at one mean-value k-point, away from Γ, VASP relaxed 19 defect structures with PBEsol, and then, with r²SCAN+rVV10, the best at each charge that the defect held. A relaxation stops, often at its first step in the second functional, once it is predicted to gain under 4 meV more in the first or 8 meV in the second, and that gain is counted. One that runs out of steps may have up to 50 meV left. The size correction (after Kumagai and Oba) uses a static permittivity of 3.9 to 8.9 by axis. Of two sites it is on the one that is lowest at a charge of +1, by 0.01 eV in PBEsol. Its other charges were started only there, and on another site its levels may differ.", "Only the nearest neighbours are listed, so longer bonds may be left out.", "In such a compound of W, HSE06's gap may be too wide as well as too narrow, and the levels' depths err with it.", "The remaining notes are on the crystal's structure and ground state.", "The gap in r²SCAN+rVV10 is typically 20 to 30% too narrow, by our tests."], "caution": "Some of these results are doubtful; see the notes after them.", "structure": {"cell": {"a": 7.978, "b": 3.865, "c": 7.623}, "sites": [["W", "2a", 0, 0.0554, 0], ["O", "2a", 0, 0.0071, 0.2308], ["O", "2a", 0, 0.4925, 0.483], ["Cl", "4c", 0.2838, 0.0165, 0.4664]], "relaxed_in": "r²SCAN+rVV10", "starting_structure": "a calculated one from the Materials Project"}, "values": {"host_band_gap_eV": 3.2, "stable_charges": [1, 0], "further_charges_may_be_stable": true, "transition_levels": [{"charges": "+1/0", "above_valence_band_eV": 2.54, "below_conduction_band_eV": 0.65}]}, "ground_state": {"method": "r²SCAN+rVV10", "program": "our DFT code", "energy_above_hull_meV_per_atom": 17, "magnetic_order": "none"}, "notes_on_the_results": {"notes": ["VASP then ran HSE06 on four of the defect's structures and on the perfect cell, with the atoms held. Those are the states that were stable in r²SCAN or might become so, and the hybrid hasn't tested any other charge. The valence-band top is the perfect cell's highest level, moved by r²SCAN's step from its k-point to the true top, and the gap of 3.2 eV is HSE06's by our DFT code. These values leave out spin–orbit coupling, which narrows the ground state's gap by 0.07 eV.", "As the Fermi level rises through the gap, the defect's charge goes from +1 to 0. (+1/0) lies 2.54 eV above the valence-band top and 0.65 eV below the conduction-band bottom. No negative state was found to be stable in the gap (but no starting structure put a second electron into the first one's distortion).", "Counting from the valence-band top, the study from r²SCAN+rVV10's energies, in the same gap, has (+1/0) at 2.25 eV. That study's energy at a charge of 0 isn't plain r²SCAN's, whose self-interaction tends to spread a carrier. The trapped electron's energy is taken from its orbital, as calculated in the same structure without that carrier.", "At a charge of +1, it has 2 W at 2.03 to 2.17 Å, where O had 2 W at 1.75 to 2.12 Å. At a charge of 0, with one unpaired electron and 47% of the atoms' spin on one W, it has 2 W at 2.04 to 2.13 Å, where O had 2 W at 1.75 to 2.12 Å.", "At a charge of 0, HSE06 leaves a force of 0.9 eV/Å, net of any in the perfect cell, on an atom, so that state might gain up to some tenths of an eV by relaxing. With self-interaction taken out, the study in r²SCAN traps an electron 0.95 eV from the conduction-band bottom, at a charge of 0. Methods can differ by half an eV or more on such a carrier, even on one structure.", "At a charge of −1 the extra electrons spread widely from each of the search's usual starting structures that settled in PBEsol, whose conduction band lies too low. So four distorted starting structures were relaxed again at a k-point where that band lies 0.17 eV higher. None gave a settled structure with those electrons localised in the gap. A DX centre isn't ruled out.", "The remaining notes are on the crystal's structure and ground state.", "The crystal lies 17 meV per atom above another structure of this formula, one from our own calculations in space group Cc."], "on_the_method": {"known_error": "Twenty donors' levels were 0.13 eV from measured ones on average, but the eight deeper than 0.1 eV were 0.3 off and the worst 1.2."}}, "run_times": {"this_property": ["Our DFT code, r²SCAN single point, 2 runs (10 atoms): 11 s (40 k-points) and 18 s (160 k-points) on 4 vCPUs (AMD EPYC).", "Our DFT code, r²SCAN single point with band energies, 2 runs (10 atoms, 40 k-points): 12 s (bands at 20 k-points) and 24 s (bands at 69 k-points) on 4 vCPUs (AMD EPYC).", "Our DFT code, HSE06 single point with band energies (10 atoms, 54 k-points, bands at 4 k-points): 63 s on 16 vCPUs (AMD EPYC).", "Our DFT code, r²SCAN single point with band energies (10 atoms, 108 k-points, bands at 4 k-points): 10 s on 4 vCPUs (AMD EPYC).", "Our DFT code, r²SCAN DFPT Γ-point phonons, permittivity and Born charges with their ground state (10 atoms, 72 k-points, further k-points of its own for the field's response): 33 s on 16 vCPUs (AMD EPYC).", "pydefect, finite-size charge corrections, 26 runs: 2 to 3 s each on 4 vCPUs (AMD EPYC), summing to 60 s.", "Its runs, timed or not, include those on the perfect crystal, and the semilocal search for the defect's structures."]}}